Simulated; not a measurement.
{"formula": "Y6CrGe2S14", "space_group": "P1", "property": "surface energy and band edges", "of": {"face": "(1 0 0)", "terminations": ["S, with 3 Y at 1.22 Å beneath it as cut", "Ge, with 3 S at 0.93 Å beneath it as cut"]}, "method": {"name": "r²SCAN on a slab", "program": "dft"}, "notes": ["The cut isn't flat, but goes round some atoms.", "The slab's two sides differ, so its energy and stress are their means, and any pair of numbers is in the order of the terminations.", "The slab is bare and stoichiometric. A learned potential (PET-OMat) chose its cut.", "The remaining notes are on the crystal's structure and ground state.", "r²SCAN can choose the wrong magnetic order, or give one to a crystal that really has none."], "caution": "Some of these results are doubtful; see the notes after them.", "values": {"mean_surface_energy_J_per_m2": null, "ionisation_energy_eV": null, "electron_affinity_eV": null}, "structure": {"cell": {"a": 5.897, "b": 9.684, "c": 9.783, "alpha": 60.57, "beta": 89.49, "gamma": 89.98}, "sites": [["Y", "1a", 0, 0, 0], ["Y", "1a", 0.0007, 0.5028, 0.9211], ["Y", "1a", 0.492, 0.6438, 0.1419], ["Y", "1a", 0.4914, 0.7239, 0.5634], ["Y", "1a", 0.4941, 0.2177, 0.64], ["Y", "1a", 0.9953, 0.0859, 0.414], ["Cr", "1a", 0.8036, 0.865, 0.7743], ["Ge", "1a", 0.4229, 0.1938, 0.1124], ["Ge", "1a", 0.9138, 0.5305, 0.4463], ["S", "1a", 0.0387, 0.1076, 0.6816], ["S", "1a", 0.0411, 0.7663, 0.6316], ["S", "1a", 0.0559, 0.7067, 0.0396], ["S", "1a", 0.2629, 0.9568, 0.2553], ["S", "1a", 0.2636, 0.3434, 0.1999], ["S", "1a", 0.2673, 0.2852, 0.8769], ["S", "1a", 0.2864, 0.5266, 0.4508], ["S", "1a", 0.5565, 0.0167, 0.52], ["S", "1a", 0.5723, 0.9601, 0.923], ["S", "1a", 0.5731, 0.6222, 0.8788], ["S", "1a", 0.7563, 0.3838, 0.3554], ["S", "1a", 0.756, 0.7674, 0.3046], ["S", "1a", 0.7545, 0.4383, 0.6818], ["S", "1a", 0.7948, 0.1974, 0.1097]], "relaxed_in": "r²SCAN", "starting_structure": "a calculated one from the Materials Project", "slab": {"atoms": 138, "thickness_A": 17.7, "surface_cell": {"a": 9.78, "b": 16.87, "gamma": 89.1}}}, "ground_state": {"method": "r²SCAN", "program": "dft", "energy_above_hull_meV_per_atom": 16, "magnetic_order": "antiferromagnetic"}, "notes_on_the_results": {"notes": ["As cut, the slab seems to have an electric field inside, from a polar cut or from charge that passes between its sides, and it wasn't relaxed. Another termination of this face needn't have one. Such a field tilts a slab's levels, and makes its energy depend on its thickness. So its figures are unreliable, and none is given as a value.", "The cut breaks 8.5 Y–S (2.73 to 3.44 Å) and 2.4 Ge–S (2.19 to 2.20 Å) bonds per nm², besides 2.4 Y–S (3.51 to 3.52 Å) contacts, for the two new faces together.", "The remaining notes are on the crystal's structure and ground state.", "Without a U, the gap in r²SCAN of a compound with moments on an open d shell can be several times too narrow."], "on_the_method": {"known_error": "None applies, since it gives no value."}}, "run_times": {"this_property": ["The learned potential PET-OMat, first guess at the structure, which DFT may not use (46 atoms): 11 s on 4 vCPUs (Intel Xeon).", "The learned potential PET-OMat, screening and relaxations of candidate slabs, 5 runs: from 77 s (at most 96 atoms, 1 face) to 4.7 min (at most 200 atoms, 6 faces) on 16 vCPUs (AMD EPYC), summing to 13 min.", "r²SCAN single point, 25 runs (spin-polarised): from 40 s (46 atoms, 36 k-points) to 11 min (138 atoms, 9 k-points, cell with vacuum) on 16 vCPUs, summing to 1.7 h.", "r²SCAN single point, 5 runs (138 atoms, spin-polarised, cell with vacuum): from 7.9 min (25 k-points) to 23 min (24 k-points) on 32 vCPUs, summing to 74 min.", "r²SCAN relaxation in a fixed cell, 6 runs (spin-polarised, cell with vacuum): from 1.9 min (92 atoms, 4 k-points, 7 steps) to 11 min (138 atoms, 6 k-points, 9 steps) on 16 vCPUs, summing to 34 min.", "r²SCAN single point with band energies, 5 runs (spin-polarised): from 18 s (46 atoms, 12 k-points, bands at 1 k-point) to 12 min (138 atoms, 9 k-points, bands at 14 k-points, cell with vacuum) on 16 vCPUs, summing to 32 min.", "HSE06 single point with band energies (46 atoms, 8 k-points, bands at 4 k-points, spin-polarised): 2.6 min on 32 vCPUs (AMD EPYC).", "HSE06 single point, 3 runs (92 atoms, 4 k-points, spin-polarised, cell with vacuum): 11 to 13 min each on 16 vCPUs, summing to 35 min.", "Together these used 99 vCPU-hours.", "These runs were for 8 cuts of its faces together."]}}